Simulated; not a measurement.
{"formula": "AcUHfS6", "space_group": "P-31c", "property": "electric field gradients and quadrupole couplings", "method": {"name": "r²SCAN+rVV10", "program": "dft", "known_error": "In our tests on 74 crystals, none a known magnet or with a U, 83 quadrupole couplings lay typically 10% from the measured ones, but small ones can be far off, and in four salts with nearly degenerate d orbitals Fe's Mössbauer splittings were mostly 1.6 to 3 times too large."}, "notes": ["The gradients are for atoms at rest. Vzz is the tensor's principal value of largest size. A coupling is the size of eQVzz/h, for the isotope's tabulated quadrupole moment Q (Stone, IAEA, INDC(NDS)-0833, 2021).", "Spin–orbit coupling is left out, which can move the gradients at and beside U and Hf. In our tests it moved some heavy elements' by next to nothing, and Bi's in Bi₂Se₃ by over half.", "We haven't compared a gradient at Ac with measurement, so the known error doesn't cover it.", "The gradients are those of the magnetic state, whose order, uneven filling of the orbitals or slight distortion can give a site a gradient or an asymmetry that the structure's symmetry forbids. Where it makes a site's atoms differ, the largest is given. An NQR line leaves out the hyperfine field of that order, which would split it.", "The remaining notes are on the crystal's structure and ground state.", "A partly filled 5f shell has several states in r²SCAN, and a calculation can end in one that is up to 0.1 eV per atom above the lowest, with another gap and another ranking of the magnetic orders.", "The ground state's moments on uranium are the spins alone, without the orbital moments that spin–orbit coupling brings. The real moments on uranium, and their order, may be quite different, or they may vanish.", "r²SCAN puts the filled 5f levels of uranium too high and the empty ones too low, so the real gap may be much wider than r²SCAN's.", "With spin–orbit coupling a gap in r²SCAN+rVV10 is usually too narrow, so it needn't be nearer the real one than the gap without.", "r²SCAN+rVV10 can choose the wrong magnetic order, or give one to a crystal that really has none."], "caution": "The crystal's structure or ground state is in some doubt; see the notes after the results.", "values": {"sites": {"Ac": {"Vzz_1e21_V_per_m2": -0.104, "asymmetry": 0.24}, "U": {"Vzz_1e21_V_per_m2": null}, "Hf": {"Vzz_1e21_V_per_m2": -4.69, "asymmetry": 0.0, "isotope": "177Hf", "quadrupole_coupling_size_MHz": 382, "highest_NQR_line_MHz": 81.9}, "S": {"Vzz_1e21_V_per_m2": 1.56, "asymmetry": 0.51, "Vzz_axis": "at 20° to its shortest bond (to Hf)", "isotope": "33S", "quadrupole_coupling_size_MHz": 2.61, "highest_NQR_line_MHz": 1.36}}}, "structure": {"cell": {"a": 6.664, "c": 12.59}, "sites": [["Ac", "2b", 0, 0, 0], ["U", "2c", "1/3", "2/3", 0.25], ["Hf", "2d", "2/3", "1/3", 0.25], ["S", "12i", 0.0084, 0.3765, 0.6325]], "relaxed_in": "r²SCAN+rVV10", "starting_structure": "a calculated one from the Alexandria database"}, "ground_state": {"method": "r²SCAN+rVV10", "program": "dft", "energy_above_hull_meV_per_atom": 85, "magnetic_order": "antiferromagnetic"}, "notes_on_the_results": {"notes": ["In 10²¹ V/m², Vzz comes out as −1.4 (asymmetry 0.03) at U. That isn't given as a value, since the f shell may be partly filled, and this calculation can't be relied on for which of its orbitals are filled.", "By Löwdin's projections, S's p orbital along the axis of Vzz holds 1.52 electrons, and the two across it 1.53 each on average. These counts move charge from anions to cations, so they compare only between sites with like neighbours, and to about 0.03 electron. In our tests an imbalance of under 0.2 electron followed the gradient poorly.", "The remaining notes are on the crystal's structure and ground state.", "The ground state's band edges weren't searched for again with spin–orbit coupling, so its gap with that may be too wide."]}, "run_times": {"this_property": ["r²SCAN+rVV10 single point with electric field gradients (36 atoms, 54 k-points, spin-polarised): 85 s on 16 vCPUs (Intel Xeon).", "r²SCAN+rVV10 single point (36 atoms, 54 k-points, spin-polarised): 2.4 min on 16 vCPUs (Intel Xeon).", "Together these used 61 vCPU-minutes."]}}